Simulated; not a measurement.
{"formula": "Cu3B2P2O9(HPO4)(OH)2", "space_group": "Cc", "property": "band gap and magnetic moments under pressure", "method": {"name": "r²SCAN, from cells of slightly less and more volume with the shape and atoms relaxed, at 0 K", "program": "dft", "known_error": "In our tests of r²SCAN on nine mostly stiff crystals without moments, the gap's dE/d ln V was on average 1.0 eV from the measured one and its dE/dP 7 meV per GPa, though a soft crystal's error per GPa can be many times that, and those tests say nothing of a magnet's slopes."}, "notes": ["The remaining notes are on the crystal's structure and ground state.", "r²SCAN can choose the wrong magnetic order, or give one to a crystal that really has none."], "caution": "Some of these results are doubtful; see the notes after them.", "structure": {"cell": {"a": 6.19, "b": 13.598, "c": 11.997, "beta": 97.76}, "sites": [["Cu", "4a", 0, 0.0408, 0], ["Cu", "4a", 0.1631, 0.4335, 0.7981], ["Cu", "4a", 0.3291, 0.0763, 0.6811], ["H", "4a", 0.0687, 0.2903, 0.4052], ["H", "4a", 0.2289, 0.2551, 0.6317], ["H", "4a", 0.2716, 0.2837, 0.9115], ["B", "4a", 0.0354, 0.2343, 0.1006], ["B", "4a", 0.4623, 0.2567, 0.3828], ["P", "4a", 0.0157, 0.4101, 0.5182], ["P", "4a", 0.159, 0.112, 0.2928], ["P", "4a", 0.3399, 0.3747, 0.1879], ["O", "4a", 0.0114, 0.0704, 0.6312], ["O", "4a", 0.0658, 0.146, 0.1741], ["O", "4a", 0.093, 0.3578, 0.6274], ["O", "4a", 0.1358, 0.3138, 0.8783], ["O", "4a", 0.1528, 0.4413, 0.2162], ["O", "4a", 0.1929, 0.4739, 0.4754], ["O", "4a", 0.235, 0.2932, 0.1102], ["O", "4a", 0.25, 0.2028, 0.3634], ["O", "4a", 0.312, 0.0267, 0.0231], ["O", "4a", 0.3421, 0.038, 0.2829], ["O", "4a", 0.3538, 0.2083, 0.6315], ["O", "4a", 0.4448, 0.1701, 0.9219], ["O", "4a", 0.4677, 0.3333, 0.2962], ["O", "4a", 0.4789, 0.4342, 0.8497], ["O", "4a", 0.4865, 0.3083, 0.4888]], "relaxed_in": "r²SCAN", "starting_structure": "a calculated one from the Materials Cloud three-dimensional crystals database, as copied in the data set Massive Atomic Diversity"}, "values": {"gap_slope_with_pressure_meV_per_GPa": -4.1, "gap_slope_with_log_volume_eV": 0.41, "least_direct_gap_slope_with_log_volume_eV": null, "log_moment_slope_with_log_volume": 0.0, "hydrostatic_bulk_modulus_GPa": 99.4}, "ground_state": {"method": "r²SCAN", "program": "dft", "energy_above_hull_meV_per_atom": 10, "band_gap_eV": 0.96, "magnetic_order": "ferrimagnetic", "kind_of_order_is_decided_in_this_method": false}, "notes_on_the_results": {"notes": ["With 2% less and more volume (steps of 0.02 in ln V), and the shape and atoms relaxed, in the same magnetic order, the pressure changes by +2.18 and −1.80 GPa, which is a bulk modulus of 99.4 GPa. Each 1% of volume changes a by 0.13%, b by 0.40% and c by 0.50%, and the angles too.", "The r²SCAN gap changes by −9 meV when squeezed and by +7 meV when stretched, so dE/d ln V is 0.41 eV and dE/dP is −4.1 meV per GPa.", "The least direct gap changes by +49 meV when squeezed and by −60 meV when stretched. Those make no single slope. The squeezed side alone gives a dE/d ln V of −2.45 eV and the stretched side −3.00, and neither counts as a result.", "The integral of the spin density's size, which is 0.12 μB per atom, changes by +0.01% when squeezed and by +0.01% when stretched, so d ln m/d ln V is 0.00. The net moment doesn't change.", "A slope of under 1 eV in the volume is within the method's error, so even its sign is unsure.", "The remaining notes are on the crystal's structure and ground state.", "The magnetic order is undecided, since the lowest states are too close to rank with confidence.", "Without a U, the gap in r²SCAN of a compound with moments on an open d shell can be several times too narrow."]}, "run_times": {"this_property": ["r²SCAN relaxation in a fixed cell, 7 runs (52 atoms, 80 k-points, spin-polarised): from 2.6 min (7 steps) to 9.7 min (8 steps) on 16 vCPUs, summing to 37 min.", "r²SCAN single point with band energies, 3 runs (52 atoms, 80 k-points, bands at 44 k-points, spin-polarised): 89 s to 2.8 min each on 16 vCPUs, summing to 6.3 min.", "Together these used 12 vCPU-hours."]}}